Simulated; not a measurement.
{"formula": "V5W2Cr2", "space_group": "P-1", "property": "altermagnetism and spin splitting", "method": {"name": "r²SCAN", "program": "dft", "known_error": "Its classing of a given order agreed with a second analysis for all 137 antiferromagnets in our tests, so it is as sure as the calculated order and structure."}, "notes": ["The values leave out spin–orbit coupling.", "The remaining notes are on the crystal's structure and ground state.", "r²SCAN puts the magnetic metals Cr, Fe and Co too low in energy beside many of their compounds, so one that has been made can seem unstable, most of all where that element is among its competing phases.", "r²SCAN can give a metal moments that are too large, or that the real one lacks, and can choose the wrong order."], "structure": {"cell": {"a": 2.639, "b": 6.548, "c": 7.316, "alpha": 100.55, "beta": 89.84, "gamma": 97.43}, "sites": [["V", "1a", 0, 0, 0], ["V", "2i", 0.1087, 0.3342, 0.5506], ["V", "2i", 0.4448, 0.3295, 0.227], ["W", "2i", 0.224, 0.6717, 0.1158], ["Cr", "2i", 0.3356, 0.9959, 0.6594]], "relaxed_in": "r²SCAN", "starting_structure": "a calculated one from the Alexandria database"}, "values": {"is_altermagnet": false, "largest_spin_moment_within_a_sphere_μB": 1.8}, "ground_state": {"method": "r²SCAN", "program": "dft", "energy_above_hull_meV_per_atom": 57, "magnetic_order": "antiferromagnetic"}, "notes_on_the_results": {"notes": ["In the calculated order, spins are opposed in all of the Cr–Cr pairs at 2.49 Å and in none of the V2–V2 pairs at 2.55 Å. An element's sites are numbered as they come in the structure. The real crystal's pattern can be another.", "It isn't an altermagnet, since a translation takes one spin's atoms to the other's, which makes the two spins' bands the same at every k-point. None of the orders that were searched is one."]}}